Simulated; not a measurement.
{"film": "amorphous Ga–Zn oxide (Ga:Zn = 1:2)", "defect": "one added H", "method": "Plane-wave PAW DFT in VASP 6.6.1, with the potentials In_d, Ga_d_GW, Zn, O and H, at 450 eV, in a periodic amorphous cell of about 72 metal atoms, made self-consistent at the one k-point (¼, ¼, ¼). Each run begins with a rough one in PBEsol, which in a charged cell gives a BRMIX warning, as it starts from neutral atoms. Every run is a single point at a structure that r²SCAN relaxed in our DFT code, in a cell that a learned potential had quenched. A defect's structure is a minimum from a search about one site. It needn't be the lowest there, nor its charge the stable one. The cell has one defect for about 100 O, and a uniform background cancels any charge. Its O are matched to the perfect film's by the least movement, which also names any vacant site, and a distance from the defect is from the nearest of that site and its H. r²SCAN and LAK are meta-GGAs, and HSE06 is a screened hybrid. A shift is a core electron's binding energy, as XPS sees it, less its element's mean in the perfect cell. An initial-state shift has no hole, and is that of the depth of r²SCAN's 1s level, for the metals too. A shift with the hole comes from the cost in total energy of taking an electron from one atom's O 1s, In 3d, Ga 2p or Zn 2p shell and out of the cell, while the valence electrons relax, without spin, and the atoms and the other core electrons are held. That cost less the 1s level's depth is set against its mean over eight O, or two atoms of that metal, drawn at random from the perfect cell, and the difference is added to the initial-state shift. A defect's cell is aligned with the perfect one on the levels of the half of the atoms that lie furthest from the defect. The atoms described are any hydroxyl's O, the nearest metal to any H on metal and, where electrons are trapped, the nearby metal or pair of metals whose spheres gain most s electrons in r²SCAN. Beside an H, those must also match the metals that hold the electrons in our DFT code. If that leaves no O or no metal, the most changed one is added, which is that within 4 Å whose 1s level the defect moves most, up or down. In, Ga and Zn count as bonded to O within 2.65, 2.35 and 2.5 Å, and to H within 2.45, 2.2 and 2.25, and H to O within 1.3.", "film's_making": "The film is modelled by 7 cubic, periodic and stoichiometric cells of 156 atoms, with no surface and no hydrogen of their own. A learned potential cooled each from a melt, at 30 K/ps from 1,900 to 700 K, at no pressure. Most compositions were cooled more slowly, but those like this one then tend to crystallise. 1 more of this film's cells was dropped for beginning to crystallise. r²SCAN relaxed the cells to zero pressure, though a cube keeps a shear stress of about 1 GPa, and aged them: it put a vacancy (neutral, and +2) or a proton at each O, or a hydride beside each metal atom, relaxed, undid that and relaxed again, and kept any form that was over 0.04 eV lower with no O–O or metal–metal bond. A wider search can still find lower ones. A sputtered or ALD film isn't made so, and its structure may differ.", "known_errors": "An initial-state shift can have the wrong sign beside a defect: in our first 450 or so defects, r²SCAN's hole added 0.4 to 1.0 eV at a hydroxyl, and took 0.3 to 1.0 eV from a metal with trapped electrons, 0.2 ± 0.1 from a hydride's metal and 0.1 ± 0.2 from an O beside a vacancy. Beside a charged defect that was alone, with no free carriers, the shifts would be roughly 0.2 eV higher for each positive charge and lower for each negative one, which can be 100% of them, and that isn't added. The few drawn atoms leave the zero of the shifts with a hole unsure by about 0.04 eV, or 8% of a shift of 0.5 eV. In five defects' cells, a cutoff of 600 eV or four k-points moved r²SCAN's shifts by at most 0.01 eV, or 2% of their mean size. Between gases, such shifts were within about 5% of those of PySCF with all electrons, though each metal had only two or three gases. No larger cell was tried, and no second code has repeated a film.", "lab_check": "Against hydroxyls' measured O 1s shifts in eight crystalline hydroxides and oxyhydroxides, r²SCAN's were 14% (0.16 eV) off on average, mostly too small, which passes our bar of 25%. LAK's and HSE06's were 12% off. In amorphous InGaZnO₄, ZnGa₂O₄ and ZnAl₂O₄, seven separations of O 1s from a metal's line, less the same in that metal's own oxide, were 92% (0.23 eV) off in r²SCAN, which misses that bar, though the sources themselves scatter by 0.1 to 0.3 eV. The shifts of metal–metal bonds in GaSe and InSe had the right sign and were 33% too small, but are too few for a test. No shift at a vacancy or a hydride was checked.", "series": "XPS shifts: added H atoms in amorphous Ga–Zn oxide (Ga:Zn = 1:2)", "cell": {"name": "cell 1, site 123", "atoms_with_no_defect": "Ga24 Zn48 O84", "side_Å": 12.56, "film's_density_g/cm³": 5.14}, "charge": "−1", "hydrogen_is": "H on metal", "atoms_within_4_Å_of_the_defect_or_described_below,_by_their_numbers_in_this_cell,_xyz_in_Å": "H 156: 0.00 0.00 0.00; Zn 51: -1.46 0.84 -0.32; Zn 33: 0.27 -1.70 0.04; O 151: -1.48 2.00 1.19; Zn 65: 0.11 1.60 2.26; O 88: -1.28 1.07 -2.21; O 134: -1.48 -2.18 0.89; Ga 9: 0.47 1.59 -2.27; O 94: 1.44 -1.98 -1.48; O 153: 2.11 1.26 -1.52; O 123: 1.65 -1.99 1.42; O 129: -0.76 -0.02 2.95; Zn 42: 2.69 -0.60 -1.42; Zn 67: -2.39 -0.59 1.94; O 106: -3.14 -0.23 0.01; Zn 59: 1.01 -0.87 2.96; O 80: 1.59 2.49 1.42; O 136: 0.04 3.20 -1.38; Zn 45: -2.79 -2.10 -0.58; Zn 46: 3.13 1.71 0.63; O 115: 3.81 -0.07 0.17; Zn 36: 0.95 3.78 0.22; O 99: -2.38 -1.92 -2.45; Zn 55: -2.04 -0.14 -3.40", "about_this_form": ["This form came from a search for H on metal, which usually isn't the lowest at this charge: in r²SCAN a hydroxyl beside a metal–metal bond is often lower."], "atoms": [{"line": "O 1s of atom 136", "is": "the most changed O within 4 Å", "neighbours_(and_how_many_O_each_metal_has)": "Ga at 1.82 Å (4 O), Ga at 1.89 Å (4 O), Zn at 1.93 Å (4 O)", "from_the_defect_Å": 3.48, "in_the_perfect_film": "Ga at 1.84 Å (4 O), Ga at 1.92 Å (4 O), Zn at 1.97 Å (4 O), Zn at 2.42 Å (5 O)", "moved_from_there_Å": 0.26, "initial-state_shift_in_r²SCAN_eV": -0.08, "of_which_the_change_from_the_perfect_film_eV": -0.39, "shift_with_the_hole_eV": {"r²SCAN": 0.04, "LAK": 0.07, "HSE06": 0.04}}, {"line": "Zn 2p of atom 51", "is": "the nearest metal to an H on metal", "neighbours": "O at 1.91, 1.91 and 2.02 Å; H at 1.71 Å; nearest metal Zn at 2.83 Å", "from_the_defect_Å": 1.71, "in_the_perfect_film": "O at 1.88, 1.88, 2.07, 2.20 and 2.42 Å; nearest metal Ga at 2.74 Å", "moved_from_there_Å": 0.83, "initial-state_shift_in_r²SCAN_eV": 0.13, "of_which_the_change_from_the_perfect_film_eV": 0.13, "shift_with_the_hole_eV": {"r²SCAN": -0.21, "LAK": -0.26, "HSE06": -0.27}}], "other_atoms_within_4_Å": {"columns": "the atom (and its neighbours), its distance from the defect in Å, its initial-state shift in r²SCAN, and the change in that from the perfect film, in eV", "rows": ["Zn 33 (3 O and 1 H, was 4 O) 1.72 0.10 -0.13", "O 151 (GaZn2) 2.76 -0.55 -0.38", "Zn 65 (4 O) 2.77 -0.24 -0.20", "O 88 (GaZn2) 2.77 -0.35 -0.17", "O 134 (Zn4) 2.78 -0.17 -0.10", "Ga 9 (4 O) 2.81 -0.05 -0.01", "O 94 (Zn3) 2.86 -0.72 -0.19", "O 153 (GaZn3) 2.89 -0.30 -0.05", "O 123 (GaZn3) 2.96 -0.26 0.02", "O 129 (Zn4) 3.04 -0.12 -0.24", "Zn 42 (4 O) 3.10 -0.27 -0.02", "Zn 67 (4 O) 3.13 0.21 0.07", "O 106 (GaZn3) 3.15 0.04 0.10", "Zn 59 (4 O) 3.25 -0.12 -0.07", "O 80 (Zn3) 3.28 -0.71 -0.07", "Zn 45 (4 O) 3.54 0.06 0.05", "Zn 46 (5 O) 3.62 -0.45 0.07", "O 115 (Zn4) 3.82 -0.09 0.08", "Zn 36 (4 O) 3.91 -0.02 -0.25", "O 99 (GaZn3) 3.92 -0.40 -0.08", "Zn 55 (4 O) 3.97 0.01 -0.20"]}, "initial-state_shifts_in_r²SCAN_of_the_cell's_84_O": {"mean_change_from_the_perfect_film_of_the_12_within_4_Å_eV": -0.12, "greatest_eV": {"here": 1.1, "at_the_same_sites_in_the_perfect_film": 1.04}, "number_over_+0.8_eV": {"here": 2, "at_the_same_sites_in_the_perfect_film": 3}}, "rough_addition_to_the_shifts_beside_the_defect_if_it_were_alone,_with_no_background_or_free_carriers,_as_a_point_charge_in_the_film's_calculated_static_permittivity_eV": -0.25, "mean_seconds_for_one_hole_on_16_vCPUs,_with_the_last_two_starting_from_r²SCAN's_orbitals": {"the start in PBEsol": 219, "r²SCAN": 276, "LAK": 306, "HSE06": 2762}, "run_times": ["r²SCAN ground state, with core levels and field gradients, in VASP, 2 runs (156 to 157 atoms): 458 to 605 s each on 16 vCPUs (AMD EPYC).", "single points with a core hole in r²SCAN, then LAK, then HSE06, in VASP, 2 runs (157 atoms): 3,158 to 3,972 s each on 16 vCPUs (AMD EPYC).", "LAK ground state, with core levels and field gradients, in VASP (157 atoms): 539 s on 16 vCPUs (Intel Xeon).", "HSE06 ground state, with core levels and field gradients, in VASP (157 atoms): 2,976 s on 16 vCPUs (AMD EPYC)."]}